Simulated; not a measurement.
{"formula": "C16H6CuN8", "space_group": "P-1", "property": "optical response and colour of a metal", "method": {"name": "r²SCAN+rVV10", "program": "dft", "known_error": "In our tests on 21 metals, its reflectance near 633 nm missed the measured one by 4 percentage points in the median, but by 19 to 28 in copper, TiN and AuAl₂, and in an earlier test by 38 in VN."}, "notes": ["The spectrum is that of independent particles, without local fields or spin–orbit coupling. The free electrons' damping isn't calculated, but taken as 0.1 eV. The transitions between bands are smeared by 0.1 eV, and their lifetimes, which would smooth peaks and dips, are left out.", "A reflectance is a flat surface's at normal incidence, and the colour is that of its mirror reflection in daylight. They and ε are means over polarisations. The film is free-standing and has that mean ε, and the sunlight is AM1.5G. The sphere is far smaller than the wavelength, and a value for a range is a mean over photon energy. The dip is the lowest clear local minimum from 390 to 750 nm, and its place is only rough.", "Local fields would change ε most for light polarised perpendicular to its chains."], "caution": "The crystal's structure or ground state is in some doubt; see the notes after the results.", "values": {"unscreened_plasma_energy_of_free_electrons_eV": null, "polarisation_of_plasmon_and_onset": "none, as they are those of the mean ε", "lowest_plasmon_eV": null, "interband_onset_eV": null, "reflectance_percent": {"450 nm": 9, "550 nm": 10, "633 nm": 11, "650 nm": 11}, "permittivity_at_633_nm": {"ε1": 3.3, "ε2": 1.1}, "dip_in_reflectance": {"wavelength_nm": 500, "reflectance_percent": 5}, "interband_ε2": {"0.5 eV": 5.3, "0.75 eV": 2.2, "1 eV": 0.59, "1.25 eV": 2.5, "1.5 eV": 0.84, "2 eV": 1.2, "3 eV": 0.0, "5 eV": 2.9}, "colour_CIELAB": {"L*": 37, "a*": 4, "b*": 4, "C*": 5}, "sunlight_absorbed_by_an_opaque_piece_percent": 88, "daylight_through_a_10_nm_film_percent": 88, "width_of_hyperbolic_range_eV": 0.21, "absorption_of_a_small_sphere_in_water_um2_per_um3": {"400 to 700 nm": 3.0, "700 to 1350 nm": 3.7}, "mean_interband_ε2_from_800_to_2500_nm": 2.2}, "structure": {"cell": {"a": 8.683, "b": 9.737, "c": 10.442, "alpha": 72.9, "beta": 89.74, "gamma": 64}, "sites": [["Cu", "2i", 0.2378, 0.393, 0.2396], ["C", "2i", 0.0155, 0.1968, 0.4387], ["C", "2i", 0.0595, 0.3535, 0.6716], ["C", "2i", 0.099, 0.1321, 0.0015], ["C", "2i", 0.1346, 0.1703, 0.5431], ["C", "2i", 0.1301, 0.2263, 0.0719], ["C", "2i", 0.1465, 0.7132, 0.6384], ["C", "2i", 0.1768, 0.0618, 0.4715], ["C", "2i", 0.1794, 0.2165, 0.6442], ["C", "2i", 0.1884, 0.7682, 0.7373], ["C", "2i", 0.2489, 0.8638, 0.3561], ["C", "2i", 0.268, 0.569, 0.6193], ["C", "2i", 0.2947, 0.9189, 0.4535], ["C", "2i", 0.3411, 0.12, 0.7275], ["C", "2i", 0.4176, 0.5977, 0.1058], ["C", "2i", 0.4548, 0.8296, 0.5374], ["C", "2i", 0.4899, 0.3085, 0.9333], ["N", "2i", 0.0417, 0.5343, 0.3042], ["N", "2i", 0.1583, 0.2984, 0.1303], ["N", "2i", 0.199, 0.8233, 0.2784], ["N", "2i", 0.2172, 0.8217, 0.8145], ["N", "2i", 0.3434, 0.5227, 0.1384], ["N", "2i", 0.3666, 0.4499, 0.6035], ["N", "2i", 0.4173, 0.2377, 0.3875], ["N", "2i", 0.4724, 0.0389, 0.7984], ["H", "2i", -0.0139, 0.2084, 0.9233], ["H", "2i", 0.0764, 0.039, 0.0747], ["H", "2i", 0.2134, 0.0731, 0.9564], ["H", "2i", 0.3509, 0.3888, 0.9161], ["H", "2i", 0.4703, 0.7627, 0.9595], ["H", "2i", 0.482, 0.7715, 0.1274]], "relaxed_in": "r²SCAN+rVV10", "starting_structure": "a measured one from the Crystallography Open Database"}, "ground_state": {"method": "r²SCAN+rVV10", "program": "dft", "energy_above_hull_meV_per_atom": 455, "magnetic_order": "none"}, "notes_on_the_results": {"notes": ["In this method it is a semimetal, whose few free carriers depend on how the Fermi level is smeared. Their plasma energy comes out about 0.5 eV (0.7 at 11° from b, 0.5 at 37° from a and 0.0 perpendicular to the ab plane), which is too rough to count as a value, and the plasmon gets none either.", "Up to 8 eV, the mean ε₂ of the transitions between bands has local peaks of 2.6 at 1.3 eV, 1.4 at 2.2 eV, 2.6 at 3.9 eV and 2.9 at 5.0 eV. It is already over 1 at 0.3 eV, the lowest energy that is looked at, so no onset is given. But it falls under 1 higher up. Counting only energies below 5 eV, it stays there longest from 2.38 eV, and that stretch ends at 3.40 eV.", "At 633 nm, by axis, ε is 1.8 + 2.3i at 47° from a, 2.5 + 0.11i at 45° from b and 5.5 + 0.94i at 25° from c. Depending on the polarisation, the reflectance runs from 5 to 16%, a contrast of 12 points by the unrounded values.", "Between 0.5 and 5 eV, a small sphere of it in water absorbs with its most prominent peak at 2.36 eV, where its cross-section for each volume is 8.4 μm² per μm³ and ε is 1.3 + 3.2i for the polarisation that absorbs most. By 5 eV that cross-section has risen further, to 27. The sphere's plasmon needs ε₁ near −3.5 and a small ε₂.", "From 0.35 eV to 0.56 eV the crystal is hyperbolic: ε₁ is negative for one polarisation and positive for another, and in both larger in size than ε₂. The loss matters least at 0.48 eV, where ε is −3.5 + 1.9i at 28° from b and 5.6 + 1.6i nearly perpendicular to the ab plane. Its lower end is set by the negative ε₁, and just beyond it ε is −9.3 + 10i at 18° from b. Its upper end is set by the negative ε₁, and just beyond it ε is −1.1 + 1.3i at 25° from b.", "The remaining notes are on the crystal's structure and ground state.", "Its volume ends 6% smaller than in the measured structure from which it began. The calculation leaves out thermal and zero-point expansion.", "The ground state's bands, in r²SCAN+rVV10, touch or overlap only slightly, and that functional can close a real gap."]}, "run_times": {"this_property": ["r²SCAN+rVV10 single point with independent-particle optics (62 atoms, 100 k-points, 368 bands, k·p interpolation between the k-points): 3.6 min on 16 vCPUs (AMD EPYC)."]}}